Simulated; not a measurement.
{"formula": "FeCoSi2", "space_group": "Cm", "property": "altermagnetism and spin splitting", "method": {"name": "r²SCAN", "program": "dft", "known_error": "Its classing of a given order agreed with a second analysis for all 137 antiferromagnets in our tests, so it is as sure as the calculated order and structure."}, "notes": ["The remaining notes are on the crystal's structure and ground state.", "r²SCAN puts the magnetic metals Cr, Fe and Co too low in energy beside many of their compounds, so one that has been made can seem unstable, most of all where that element is among its competing phases.", "r²SCAN can give a metal moments that are too large, or that the real one lacks, and can choose the wrong order."], "structure": {"cell": {"a": 8.264, "b": 2.699, "c": 3.936, "beta": 105.35}, "sites": [["Fe", "2a", 0, 0, 0], ["Co", "2a", 0.2339, 0, 0.6085], ["Si", "2a", 0.4937, 0, 0.4899], ["Si", "2a", 0.7382, 0, 0.1138]], "relaxed_in": "r²SCAN", "starting_structure": "a calculated one from the Alexandria database"}, "values": {"is_altermagnet": false, "largest_spin_moment_within_a_sphere_μB": 0.59}, "ground_state": {"method": "r²SCAN", "program": "dft", "energy_above_hull_meV_per_atom": 103, "magnetic_order": "antiferromagnetic"}, "notes_on_the_results": {"notes": ["In the calculated order, spins are parallel out to 2.70 Å, and opposed in all of the Co–Fe pairs at 2.77 Å and in none at 3.78 Å. The real crystal's pattern can be another.", "It isn't an altermagnet, since a translation takes one spin's atoms to the other's, which makes the two spins' bands the same at every k-point. None of the orders that were searched is one.", "The remaining notes are on the crystal's structure and ground state.", "The crystal lies 103 meV per atom above another structure of this formula, one from the Materials Project in space group P2_1."]}}